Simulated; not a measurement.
{"formula": "Rb2HgF8", "space_group": "C2/m", "property": "band gap", "method": {"name": "HSE06, without phonons or spin–orbit coupling, but for the values that name the coupling", "program": "dft", "known_error": "We have no test on such magnets, and in our tests on 44 magnetic insulators of 3d metals HSE06 missed the measured gap by 0.7 eV on average."}, "notes": ["Whether the gap is direct is judged in the zone of the magnetic cell, which is twice as large as the crystal's primitive cell and folds its bands.", "That is with the moments along c, and is only an estimate, since a magnet's band edges may be other states in the two methods.", "The remaining notes are on the crystal's structure and ground state.", "r²SCAN can choose the wrong magnetic order, or give one to a crystal that really has none."], "values": {"band_gap_eV": 2.43, "gap_type": "direct", "least_direct_gap_eV": 2.43, "band_gap_with_spin_orbit_eV": 2.39, "sizes_of_the_largest_moments_within_atomic_spheres_μB": {"Hg": 0.6, "F": 0.24}}, "structure": {"cell": {"a": 10.808, "b": 6.105, "c": 6.968, "beta": 117.57}, "sites": [["Rb", "4i", 0.2634, 0, 0.7498], ["Hg", "2a", 0, 0, 0], ["F", "4i", 0.1802, 0, 0.2979], ["F", "4i", 0.4262, 0, 0.4545], ["F", "8j", 0.0807, 0.2395, 0.8802]], "relaxed_in": "r²SCAN", "starting_structure": "a calculated one from the Alexandria database"}, "ground_state": {"method": "r²SCAN", "program": "dft", "energy_above_hull_meV_per_atom": 28, "band_gap_eV": 1.06, "band_gap_with_spin_orbit_eV": 1.02, "magnetic_order": "antiferromagnetic"}, "notes_on_the_results": {"notes": ["The gap with spin–orbit coupling is HSE06's, less the 0.04 eV that the coupling takes from the gap in r²SCAN on this structure."]}, "run_times": {"this_property": ["HSE06 single point with band energies (22 atoms, 18 k-points, bands at 6 k-points, spin-polarised): 65 s on 16 vCPUs (Intel Xeon)."]}}